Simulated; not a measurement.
{"what": "the Cl 2p, Si 2p and O 1s XPS lines at a defect", "defect": "a dangling bond on Si, backed by two Si and one O", "passivant": "Cl", "place": "0.6 Å into the Si from interface 1, the upper (001) face of Si under SiO₂", "stack": "HfO₂/SiO₂ on Si(001)", "series": ["XPS lines: one dangling bond's passivants (at H102, a dangling bond on Si, backed by two Si and one O) in a stack of HfO₂/SiO₂ on Si(001), by the passivant", "XPS lines: Cl, at the dangling bond that H102 leaves in a stack of HfO₂/SiO₂ on Si(001), and in stacks of the same bonding, by the channel's share of Ge"], "model": "The clean cell has 289 atoms and is 10.9 × 10.9 Å in the plane. It repeats 16 Å of Si, 6 Å of amorphous SiO₂, 10 Å of amorphous HfO₂ and 6 Å of amorphous SiO₂, with no vacuum. The cell is a periodic stack of 16 Å of Si(001), at its own r²SCAN lattice in the plane, and 10 Å of amorphous HfO₂, of about 9.5 g/cm³, with 6 Å of amorphous SiO₂ between them on each side. The channel's two faces have 24 Si–O and 4 Si–H bonds, and 2 Si–Si between their own atoms. The film has just enough oxygen to close every shell. The learned potentials NEP89 and PET-MAD melted the film and cooled it over about 160 ps, with restraints that kept the faces' chosen bonds, the layers and a small dipole, and kept it from crystallising. It was chosen from several such quenches for a clean gap and a weak field in the channel, in r²SCAN. r²SCAN made and undid 24 defects in it, to let it settle, and relaxed its atoms and its period. A real interface has many local structures, and this is only one model.", "method": "XPS binding energies by ΔSCF in VASP 6.6.1, with plane waves to 420 eV and PAW potentials, in the screened hybrid HSE06, the meta-GGA r²SCAN and the GGA PBEsol, each self-consistent. A binding energy is the total energy with one core electron taken from one atom, less the ground state's, with the atoms held. The valence electrons relax about the hole. The hole is spherical and has no spin, and the other core electrons are frozen, so there are no multiplets, spin–orbit splittings, satellites or widths. The structures were relaxed beforehand in our DFT code's HSE06. The runs have the one k-point (¼, ¼, ¼). The electron leaves the cell, and the hole's periodic images are removed by this study's own solution of Komsa and Pasquarello's model, with the layers' calculated optical permittivities. That leaves a lone hole at its nearest interface, with the thick layer on each side going on for ever, and with any layer of under 8.5 Å between them as it is. No layer has free carriers. The defect has the lowest form that a search found near its site, from starts that were built by rule or proposed by learned potentials. It's named as it was built, and its bonds show what it became. Only a few of the added and near atoms have a hole. Most near ones were picked for a bond to an added atom or for the largest change of their potential in our DFT code, so they aren't typical. Each charge has the spin that a search for lower electronic states found in our DFT code, and keeps it with the hole. Of the charges that stayed at the defect, those given are up to three that HSE06 has lowest as the Fermi level crosses the gap of Si, with the one at its top, and the neutral one of a bare O vacancy. None under −4 was tried, and those over +4 only for some impurities and added protons. The defect's own images are removed by that model too, with static permittivities, and its cell is lined up with the clean stack at the far atoms. The PAW files are Cl_GW, H, Hf_sv_GW, O and Si_GW. VASP's warning from BRMIX comes once, as a charged cell's run starts from neutral atoms' densities, and is harmless there. Where mixing didn't settle, a run went on by direct minimisation, and any error from FEXCP is that first try's.", "known_errors": "Against measurements, this study's HSE06 values (r²SCAN's at metals) were off on average by 0.32 eV (28.4%) in 55 shifts of atoms at interfaces or defects (with the right sign in 50 of the 51 of 0.3 eV or more), 0.33 eV (12.1%) in 16 shifts between layers (with the right sign in 16 of the 16 of 0.3 eV or more) and 0.42 eV (42% of a typical shift of 1 eV) in 38 lines counted from another element's or from a metal's Fermi level. Our marks are 25% with nine right signs in ten for each of the first two groups, and 0.5 eV for the third. By those, the first misses. Without GeO₂'s values, whose miss led us to change Ge's PAW file, the first group was 0.29 eV (26.6%) off, and the first misses. 49 more measured values have no calculated one. A measured peak's assignment to a bonding is itself often inferred, and some were measured on another shell, as Ga's and Ge's 3d. Of the shifts in the first two groups, Si's 36 were 0.20 eV (10.8%) off; O's 12 were 0.50 eV (32.1%) off. As a test of the frozen core, HSE06's shifts between gas molecules were set against all-electron ΔSCF in PySCF: Cl 2p was, on average over 2 shifts, 0.04 eV (4%) too large; Si 2p was, on average over 5 shifts, 0.26 eV (12%) too large; O 1s was, on average over 15 shifts, 0.02 eV (1%) off. In r²SCAN, a cell of twice the area moved six shifts in three clean stacks by up to 0.04 eV (4% of a shift of 1 eV), and a 4 × 4 mesh of k-points by up to 0.01. A shift between two layers includes this model's interface dipole. Its error can only be judged from the band offsets, which have the functional's own error too. In our DFT code's HSE06 its barrier for holes from Si into amorphous SiO₂, as a mean over its interfaces, is 0.61 eV (14%) under the median of 4 laboratories' measurements. In our DFT code's HSE06 its barrier for holes from amorphous HfO₂ into amorphous SiO₂, as a mean over its interfaces, is 0.54 eV (53%) under the median of 2 laboratories' measurements. Over this study's defects the size checks average 0.02, 0.03 and 0.07 eV at charges 0, ±1 and ±2 (about 9, 3 and 6% of the initial-state changes), though far-reaching forms have none. At ±3 and ±4, where few have one, the correction for the defect's images averages 0.4 eV (25%). No higher charge has one, so those are the least sure. ", "notes": ["A hole and its periodic images can pull an empty level under the filled ones, and the lowest state then has electrons in that level, which sudden photoemission need not put there. Where that happened or was likely, or the run didn't settle, the value is instead that of the state which direct minimisation reaches from the ground state's orbitals, with no empty bands, of which VASP warns. That is so in PBEsol for O212 in the clean stack and O142 in the clean stack, and in r²SCAN and PBEsol for O247 in the clean stack."], "conventions": "A shift is positive where the binding energy is higher, and counts from a layer's mean line in the clean stack: Si 2p from that of the Si and O 1s from that of the amorphous SiO₂ between interfaces 1 and 2. A mean line is that of the layer's regular inner atoms, with their mean initial state and the mean screening of up to three of them. A shift's initial-state part is that of the core's Kohn–Sham level in the ground state, and its final-state part is the rest, which comes from how the hole is screened. Each binding energy is calculated as a difference from the same line in a gas, and put on an absolute scale by the measured Cl 2p₃/₂ at 207.22 eV in HCl (as given in Jolly, Lawrence Berkeley Laboratory report LBL-2565, 1974, on an old scale that is probably about 0.2 eV low), Si 2p at 107.3 eV in SiH₄ (as given in Ozaki, arXiv:1607.05544, 2016) and O 1s at 539.9 eV in H₂O (as given in Huang, J. Chem. Theory Comput., 20, 7990, 2024). A shift uses no measured value. The valence edge of Si is its bulk's, at the layer's middle in the clean stack, in each functional's own bands, and a crystal's includes spin–orbit coupling. Its distance from this cell's last filled level is our DFT code's, with r²SCAN's for PBEsol. A measurement from the Fermi level is higher by that level's height over the edge. An IAO charge is an atom's charge in our DFT code's intrinsic atomic orbitals, in HSE06, without the hole. Atoms keep their numbers in the clean stack. A depth counts from the plane that divides two layers, which an interface's own atoms can lie on either side of. Interface 1 is the upper (001) face of Si under SiO₂. Interface 2 is the first interface of SiO₂ with HfO₂. Interface 3 is the second interface of SiO₂ with HfO₂. Interface 4 is the lower (001) face of Si under SiO₂. Added atoms follow the last. A change is an atom's binding energy with the defect, less its own in the clean stack. Places in Å count from the defect's centre, with z across the layers.", "mean_lines_of_the_clean_stack": [{"line": "Si 2p", "layer": "Si", "inner_atoms": 64, "of_which_a_hole_counts_in_the_mean": 1, "shift_eV": "the zero", "Si 2p binding energy from the valence edge of Si, eV": {"HSE06": 99.13, "r²SCAN": 99.28, "PBEsol": 99.59}, "standard_deviation_of_their_initial_state_shifts_in_PBEsol_eV": 0.07, "slope_of_the_layer's_initial_state_shifts_along_z_in_PBEsol_eV_per_nm": 0.03, "part of the line that is screening by the other layers, in the continuum model, eV": 0.02}, {"line": "Si 2p", "layer": "amorphous SiO₂ between interfaces 1 and 2", "inner_atoms": 9, "of_which_a_hole_counts_in_the_mean": 3, "shift_eV": {"HSE06": 3.74, "r²SCAN": 3.83, "PBEsol": 3.45}, "Si 2p binding energy from the valence edge of Si, eV": {"HSE06": 102.87, "r²SCAN": 103.11, "PBEsol": 103.04}, "standard_deviation_of_their_initial_state_shifts_in_PBEsol_eV": 0.21, "slope_of_the_layer's_initial_state_shifts_along_z_in_PBEsol_eV_per_nm": -0.34, "part of the line that is screening by the other layers, in the continuum model, eV": -0.54}, {"line": "O 1s", "layer": "amorphous SiO₂ between interfaces 1 and 2", "inner_atoms": 14, "of_which_a_hole_counts_in_the_mean": 3, "shift_eV": "the zero", "O 1s binding energy from the valence edge of Si, eV": {"HSE06": 531.96, "r²SCAN": 532.28, "PBEsol": 532.44}, "standard_deviation_of_their_initial_state_shifts_in_PBEsol_eV": 0.16, "slope_of_the_layer's_initial_state_shifts_along_z_in_PBEsol_eV_per_nm": -0.34, "part of the line that is screening by the other layers, in the continuum model, eV": -0.54}, {"line": "O 1s", "layer": "amorphous HfO₂", "inner_atoms": 27, "of_which_a_hole_counts_in_the_mean": 3, "shift_eV": {"HSE06": -1.33, "r²SCAN": -1.4, "PBEsol": -1.32}, "O 1s binding energy from the valence edge of Si, eV": {"HSE06": 530.63, "r²SCAN": 530.88, "PBEsol": 531.12}, "standard_deviation_of_their_initial_state_shifts_in_PBEsol_eV": 0.23, "slope_of_the_layer's_initial_state_shifts_along_z_in_PBEsol_eV_per_nm": 0.02, "part of the line that is screening by the other layers, in the continuum model, eV": 0.01}, {"line": "Si 2p", "layer": "amorphous SiO₂ between interfaces 3 and 4", "inner_atoms": 8, "of_which_a_hole_counts_in_the_mean": 3, "shift_eV": {"HSE06": 3.92, "r²SCAN": 4.01, "PBEsol": 3.61}, "Si 2p binding energy from the valence edge of Si, eV": {"HSE06": 103.06, "r²SCAN": 103.29, "PBEsol": 103.2}, "standard_deviation_of_their_initial_state_shifts_in_PBEsol_eV": 0.54, "slope_of_the_layer's_initial_state_shifts_along_z_in_PBEsol_eV_per_nm": -0.11, "part of the line that is screening by the other layers, in the continuum model, eV": -0.56}, {"line": "O 1s", "layer": "amorphous SiO₂ between interfaces 3 and 4", "inner_atoms": 16, "of_which_a_hole_counts_in_the_mean": 3, "shift_eV": {"HSE06": 0.06, "r²SCAN": 0.05, "PBEsol": 0.03}, "O 1s binding energy from the valence edge of Si, eV": {"HSE06": 532.02, "r²SCAN": 532.33, "PBEsol": 532.47}, "standard_deviation_of_their_initial_state_shifts_in_PBEsol_eV": 0.33, "slope_of_the_layer's_initial_state_shifts_along_z_in_PBEsol_eV_per_nm": -0.11, "part of the line that is screening by the other layers, in the continuum model, eV": -0.53}], "the_same_atoms_in_the_clean_stack": [{"atom": "Si91", "place": "0.6 Å into the Si from interface 1", "bonds_angstrom": {"H102": 1.478, "O97": 1.66, "Si81": 2.312, "Si88": 2.326}, "iao_charge": 0.67, "Si 2p shift, eV": {"HSE06": 0.95, "r²SCAN": 1.0, "PBEsol": 0.85}, "parts_of_PBEsol's_shift_eV": {"initial_state": 0.25, "final_state": 0.6}}, {"atom": "O97", "place": "0.1 Å into the Si from interface 1", "bonds_angstrom": {"Si94": 1.648, "Si91": 1.66}, "bond_angles_degrees": [142], "iao_charge": -0.89, "O 1s shift, eV": {"HSE06": -1.02, "r²SCAN": -0.99, "PBEsol": -0.99}, "parts_of_PBEsol's_shift_eV": {"initial_state": 0.06, "final_state": -1.05}}], "with_the_defect": [{"charge": "0", "net_spin_moment_mu_B": 0, "Fermi levels at which our DFT code's HSE06 has it lowest of the charges that stayed at the defect, in eV over the valence edge of Si where that layer comes nearest, in a gap of 1.13 eV": [0.0, 1.13], "place": "0.2 Å into the Si from interface 1", "new_bonds_angstrom": {"Si91–Cl290": 2.08}, "atoms_with_a_hole": [{"atom": "Cl290", "which": "added", "place": "0.4 Å into the amorphous SiO₂ from interface 1", "bonds_angstrom": {"Si91": 2.077}, "iao_charge": -0.28, "Cl 2p₃/₂ binding energy from the valence edge of Si, eV": {"HSE06": 198.45, "r²SCAN": 198.74, "PBEsol": 198.87}}, {"atom": "Si91", "which": "bonded to the added Cl", "place": "0.8 Å into the Si from interface 1", "bonds_angstrom": {"O97": 1.652, "Cl290": 2.077, "Si81": 2.292, "Si88": 2.31}, "iao_charge": 0.83, "Si 2p shift, eV": {"HSE06": 1.69, "r²SCAN": 1.72, "PBEsol": 1.52}, "parts_of_PBEsol's_shift_eV": {"initial_state": 0.97, "final_state": 0.55}, "change_eV": {"HSE06": 0.74, "r²SCAN": 0.72, "PBEsol": 0.67}, "parts_of_PBEsol's_change_eV": {"initial_state": 0.73, "final_state": -0.06}}, {"atom": "O97", "which": "2.3 Å from the defect's centre", "place": "0.1 Å into the Si from interface 1", "bonds_angstrom": {"Si91": 1.652, "Si94": 1.663}, "bond_angles_degrees": [138], "iao_charge": -0.89, "O 1s shift, eV": {"HSE06": -0.84, "r²SCAN": -0.82, "PBEsol": -0.84}, "parts_of_PBEsol's_shift_eV": {"initial_state": 0.26, "final_state": -1.1}, "change_eV": {"HSE06": 0.18, "r²SCAN": 0.17, "PBEsol": 0.15}, "parts_of_PBEsol's_change_eV": {"initial_state": 0.2, "final_state": -0.05}}], "near_atoms_angstrom": {"Cl290": [0.67, 0.51, 0.6], "Si91": [-0.67, -0.51, -0.6], "O97": [-1.72, -1.56, 0.14], "Si81": [0.83, -1.68, -1.87], "Si88": [-1.91, 1.16, -1.62], "O129": [-1.57, 0.27, 2.52], "O272": [0.33, -1.71, 2.62], "O101": [2.31, -2.35, 0.91], "Si217": [-1.11, -1.15, 3.17], "Si175": [-1.8, 1.86, 2.7], "O205": [-0.37, 2.62, 2.73], "Si119": [1.86, -2.28, 2.46], "O103": [1.85, 3.13, 1.23], "Si94": [-2.86, -2.68, -0.32], "Si84": [3.53, 1.27, -1.44], "Si92": [2.58, 3.15, -0.27], "Si275": [0.58, 3.75, 2.06], "Si73": [-0.55, -3.05, -3.11], "Si80": [-3.28, -0.21, -2.96]}, "PBEsol's initial-state changes of the near atoms' lines, with no hole, eV": {"Si91 2p": 0.73, "O97 1s": 0.2, "Si81 2p": 0.01, "Si88 2p": 0.02, "O129 1s": -0.06, "O272 1s": -0.08, "O101 1s": -0.01, "Si217 2p": -0.04, "Si175 2p": 0.0, "O205 1s": -0.04, "Si119 2p": -0.02, "O103 1s": -0.06, "Si94 2p": 0.13, "Si84 2p": 0.03, "Si92 2p": 0.0, "Si275 2p": -0.02, "Si73 2p": -0.01, "Si80 2p": 0.01}}], "agreement_of_the_functionals_on_the_changes": {"margin": 0.1, "all methods": {"on_each_atom's_sign": {"agree": 2, "disagree": 0}, "on_each_pair's_order": {"agree": 1, "disagree": 0}}, "r²SCAN against HSE06": {"on_each_atom's_sign": {"agree": 2, "disagree": 0}, "on_each_pair's_order": {"agree": 1, "disagree": 0}, "mean_difference": -0.015, "mean_absolute_difference_as_percent_of_the_mean_size": 3.3, "mean_absolute_difference_in_changes_between_atoms_as_percent_of_their_mean_size": 1.8}, "PBEsol against HSE06": {"on_each_atom's_sign": {"agree": 2, "disagree": 0}, "on_each_pair's_order": {"agree": 1, "disagree": 0}, "mean_difference": -0.05, "mean_absolute_difference_as_percent_of_the_mean_size": 10.9, "mean_absolute_difference_in_changes_between_atoms_as_percent_of_their_mean_size": 7.1}}, "median minutes for one hole on 32 CPUs, with each functional starting from the last one's orbitals": {"PBEsol": 8.9, "r²SCAN": 10.7, "HSE06": 70.5}, "run_times": ["single points of the ground state in VASP, in PBEsol, then r²SCAN, then HSE06, 2 runs (289 atoms): 4,822 to 5,748 s each on 32 vCPUs (AMD EPYC).", "single points with a core hole in VASP, in PBEsol, then r²SCAN, then HSE06, 21 runs (289 atoms): 4,092 to 15,198 s each on 32 vCPUs (AMD EPYC, Intel Xeon).", "single points with a core hole and no empty bands in VASP, from PBEsol's ground state, in PBEsol, 2 runs (289 atoms): 445 to 463 s each on 32 vCPUs (AMD EPYC).", "single points with a core hole and no empty bands in VASP, from PBEsol's ground state, in PBEsol, then r²SCAN (289 atoms): 1,082 s on 32 vCPUs (AMD EPYC)."]}